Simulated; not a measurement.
{"formula": "HfN", "space_group": "P6_3/mmc", "property": "electric field gradients and quadrupole couplings", "method": {"name": "r²SCAN", "program": "dft", "known_error": "In our tests on 74 crystals, 83 quadrupole couplings of various elements lay typically 10% from the measured ones, and within 25% four times in five, though small ones can be far off."}, "notes": ["The gradients are for atoms at rest. Vzz is the tensor's principal value of largest size. A coupling is the size of eQVzz/h, for the isotope's tabulated quadrupole moment Q (Stone, IAEA, INDC(NDS)-0833, 2021).", "Spin–orbit coupling is left out, which can move the gradients at and beside Hf. In our tests it moved some heavy elements' by next to nothing, and Bi's in Bi₂Se₃ by over half."], "caution": "Some of these results are doubtful; see the notes after them.", "values": {"sites": {"Hf": {"Vzz_1e21_V_per_m2": 1.96, "asymmetry": 0.0, "isotope": "177Hf", "quadrupole_coupling_size_MHz": 160, "highest_NQR_line_MHz": 34.3}, "N": {"Vzz_1e21_V_per_m2": -1.74, "asymmetry": 0.0, "Vzz_axis": "along c", "isotope": "14N", "quadrupole_coupling_size_MHz": 0.859, "highest_NQR_line_MHz": 0.644}}}, "structure": {"cell": {"a": 3.144, "c": 5.426}, "sites": [["Hf", "2c", "1/3", "2/3", 0.25], ["N", "2a", 0, 0, 0]], "relaxed_in": "r²SCAN", "starting_structure": "a calculated one from the Alexandria database"}, "ground_state": {"method": "r²SCAN", "program": "dft", "energy_above_hull_meV_per_atom": 52, "magnetic_order": "none"}, "notes_on_the_results": {"notes": ["By Löwdin's projections, N's p orbital along the axis of Vzz holds 1.43 electrons, and the two across it 1.40 each on average. These counts move charge from anions to cations, so they compare only between sites with like neighbours, and to about 0.03 electron. In our tests an imbalance of under 0.2 electron followed the gradient poorly.", "At Hf, a coarser mesh of k-points may change the gradient by up to a quarter, or by 0.04 × 10²¹ V/m² where it is small.", "The remaining notes are on the crystal's structure and ground state.", "The crystal lies 52 meV per atom above another structure of this formula, one from OQMD in space group P6_3/mmc too but with its atoms arranged differently.", "Another structure of this formula, a measured one (COD 1539063) in space group Fm-3m, lies 13 meV per atom below the crystal."]}, "run_times": {"this_property": ["r²SCAN single point with electric field gradients (4 atoms, 25,725 k-points): 14 s on 16 vCPUs (AMD EPYC).", "r²SCAN single point with electric field gradients (4 atoms, 10,140 k-points): 18 s on 4 vCPUs (AMD EPYC).", "r²SCAN single point (4 atoms, 5,292 k-points): 14 s on 4 vCPUs (AMD EPYC).", "Together these used 5.9 vCPU-minutes."]}}